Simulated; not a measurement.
{"formula": "CuCoV2O7", "space_group": "P1", "property": "relaxed structure and formation energy", "method": {"name": "r²SCAN+U (U = 2.3 eV on Co and 1 eV on V)", "program": "dft", "known_error": "On oxides and halides with a U in our tests, it missed measured formation enthalpies by 0.03 eV per atom and volumes by 1% on average. Its competing phases and elements may have used any of our builds. Put on one zero, their energies agreed within 0.13 meV per atom in nine of ten, but about one magnetic run in fifty ended in another state."}, "notes": ["DFT took every step of the relaxation. No distortion of lower symmetry was looked for, except any that an order of spins or orbitals brings, so the crystal may be unstable against one.", "The hull is built from a list of measured and predicted phases of these elements, in the same method. Most of those were relaxed by a learned potential and then loosely by DFT, which in a few left the potential's cell as it was.", "The energies of the metals with a U, and of O₂, F₂ and Cl₂, each have a shift that is fitted to measured formation enthalpies.", "A label such as V1 counts that element's sites, in the structure's order.", "The formation energy is relative to fcc Cu, Co's fitted energy, V's fitted energy and O₂'s fitted energy.", "Our list of phases has no other structure of this formula, so none was compared.", "r²SCAN binds monovalent Cu in oxides too weakly against divalent Cu and the metal, by about 0.1 eV for each Cu atom in our test against measurement. So it makes Cu₂O unstable against CuO and Cu, though the real one is stable.", "r²SCAN+U can choose the wrong magnetic order, or give one to a crystal that really has none."], "caution": "Some of these results are doubtful; see the notes after them.", "values": {"formation_energy_eV_per_atom": -1.874, "energy_above_hull_meV_per_atom": 29, "band_gap_eV": 0.81, "gap_is_direct": false, "least_direct_gap_eV": 0.92, "density_g_per_cm3": 4.26, "volume_Å3_per_atom": 11.91, "magnetic_order": "ferrimagnetic", "kind_of_order_is_decided_in_this_method": false, "net_moment_μB_per_formula_unit": 2.0, "dimensions_of_bonding": 3, "is_polar": true, "nearest_neighbours_Å": {"V–O": 1.64, "Cu–O": 1.93, "Co–O": 1.98}, "neighbours": {"Cu": "5 O (4 at 1.93 to 2.02 and 1 at 2.70 Å) [1 more O at 2.87 Å]", "Co": "6 O at 1.98 to 2.17 Å [CoO₆ octahedron, angles 76 to 101°]", "V1": "4 O (1 at 1.64, 2 at 1.73 and 1 at 1.78 Å) [VO₄ tetrahedron, angles 103 to 121°]", "V2": "5 O (4 at 1.64 to 1.78 and 1 at 2.35 Å)", "O1, O2 and O7": "1 V at 1.73 to 1.77 Å, 1 Cu at 1.93 to 1.97 Å and 1 Co at 2.04 to 2.17 Å", "O3": "1 V at 1.64 Å and 1 Co at 1.98 Å (V–O–Co 158°)", "O4": "2 V at 1.73 and 1.78 Å (148° apart)", "O5": "2 V at 1.78 and 2.35 Å, 1 Cu at 2.02 Å and 1 Co at 2.10 Å", "O6": "1 V at 1.64 Å, 1 Co at 2.00 Å (V–O–Co 155°) and 1 Cu at 2.70 Å"}, "shortest_distances_of_other_pairs_Å": {"Cu–Co": 3.05, "Co–V": 3.25, "Cu–V": 3.27, "V–V": 3.38}, "lowest_mixture_of_other_formulas": [{"formula": "Co2V2O7", "space_group": "P2_1/c", "share_of_atoms": 0.5, "formation_energy_eV_per_atom": -2.01, "structure_is_from": "the Materials Project"}, {"formula": "Cu2V2O7", "space_group": "C2/c", "share_of_atoms": 0.5, "formation_energy_eV_per_atom": -1.796, "structure_is_from": "the Materials Project"}], "energy_above_that_mixture_meV_per_atom": 29, "lower_form_from_a_second_start": {"space_group": "P1", "cell": {"a": 5.055, "b": 5.351, "c": 5.29, "alpha": 106.75, "beta": 97.82, "gamma": 99.17}, "sites": [["Cu", "1a", 0, 0, 0], ["Co", "1a", 0.0849, 0.5901, 0.3452], ["V", "1a", 0.4772, 0.5195, 0.9299], ["V", "1a", 0.6963, 0.0193, 0.4692], ["O", "1a", 0.2384, 0.3249, 0.043], ["O", "1a", 0.402, 0.819, 0.2414], ["O", "1a", 0.3467, 0.6166, 0.6854], ["O", "1a", 0.5865, 0.2142, 0.7279], ["O", "1a", 0.8263, 0.6859, 0.0658], ["O", "1a", 0.8744, 0.2192, 0.321], ["O", "1a", 0.914, 0.8535, 0.6094]]}}, "structure": {"cell": {"a": 5.022, "b": 5.298, "c": 5.286, "alpha": 104.22, "beta": 99.52, "gamma": 99.96}, "sites": [["Cu", "1a", 0, 0, 0], ["Co", "1a", 0.0049, 0.6355, 0.3668], ["V", "1a", 0.413, 0.5115, 0.9212], ["V", "1a", 0.6044, 0.0562, 0.4581], ["O", "1a", 0.174, 0.3753, 0.0809], ["O", "1a", 0.2675, 0.9126, 0.2639], ["O", "1a", 0.2646, 0.633, 0.6915], ["O", "1a", 0.5264, 0.238, 0.7579], ["O", "1a", 0.7174, 0.7529, 0.1094], ["O", "1a", 0.7494, 0.2922, 0.3407], ["O", "1a", 0.8378, 0.9043, 0.6235]], "relaxed_in": "r²SCAN+U (U = 2.3 eV on Co and 1 eV on V)", "before_relaxation": {"source": "a calculated one from the Open Quantum Materials Database", "space_group": "P1", "cell": {"a": 4.938, "b": 5.244, "c": 5.261, "alpha": 105.29, "beta": 98.5, "gamma": 98.83}, "sites": [["Cu", "1a", 0, 0, 0], ["Co", "1a", 0.0046, 0.6382, 0.3703], ["V", "1a", 0.4098, 0.5079, 0.9281], ["V", "1a", 0.6057, 0.0514, 0.4489], ["O", "1a", 0.156, 0.3782, 0.0867], ["O", "1a", 0.2577, 0.9168, 0.2674], ["O", "1a", 0.2684, 0.6195, 0.6822], ["O", "1a", 0.5278, 0.2205, 0.7773], ["O", "1a", 0.7119, 0.7671, 0.1224], ["O", "1a", 0.728, 0.3165, 0.3525], ["O", "1a", 0.8551, 0.9118, 0.6285]]}}, "notes_on_the_results": {"notes": ["A second start reached a lower form with another magnetic state, so the kind of order isn't decided.", "Through its 5 O, Cu shares edges with 2 Co and 1 V, and corners with 1 Co and 4 V. Through its 6 O, Co shares edges with 2 Cu and 1 V, and corners with 1 Cu and 5 V. Through its 4 O, V1 shares corners with 2 Cu, 3 Co and 2 V (V–O–V 109 to 148°). Through its 5 O, V2 shares edges with 1 Cu and 1 Co, and corners with 2 Cu, 2 Co and 2 V (V–O–V 109 to 148°).", "Started from a learned potential's guess instead, DFT relaxes the crystal into another form, with space group P1 and 12.07 Å³ per atom, which is 4 meV per atom lower. That form is antiferromagnetic, with moments of up to 2.58 μB within atomic spheres.", "Neighbours in that form: Cu has 5 O (4 at 1.89 to 2.01 and 1 at 2.71 Å) [1 more O at 2.94 Å]. Co has 6 O at 2.04 to 2.13 Å. V1 has 5 O at 1.63 to 2.07 Å. V2 has 4 O at 1.68 to 1.75 Å [VO₄ tetrahedron, angles 106 to 116°]. O1, O5, O6 and O7 have 1 V at 1.71 to 1.79 Å, 1 Cu at 1.89 to 2.01 Å and 1 Co at 2.06 to 2.13 Å. O2 has 2 V at 1.75 and 2.07 Å, 1 Co at 2.09 Å and 1 Cu at 2.71 Å. O3 has 1 V at 1.63 Å and 1 Co at 2.04 Å (V–O–Co 157°). O4 has 2 V at 1.68 and 1.89 Å (157° apart). The shortest Cu–V distance is 3.05 Å, Cu–Co 3.09 Å, Co–V 3.14 Å and V–V 3.21 Å.", "The other values and the later notes are of the crystal, and not of that form.", "The magnetic order is undecided, since the lowest states are too close to rank with confidence.", "The gap depends on the order: in r²SCAN+U and on the same k-points, another state, with opposed spins and no net moment, has a gap that is 0.22 eV wider.", "Occupations of the d shells' natural orbitals, out of 1 for each spin, with U = 2.3 eV on Co and 1 eV on V: Co, majority 1.00, 0.99 × 2, 0.98, 0.97 and minority 0.98 × 2, 0.12, 0.11, 0.04; V1, majority 0.38, 0.35, 0.33, 0.30, 0.29 and minority 0.35 × 2, 0.32, 0.29, 0.27; V2, majority 0.38, 0.35, 0.33, 0.30, 0.26 and minority 0.36, 0.35, 0.33, 0.28, 0.25.", "The electrons with a U may settle in several states, and this is the lowest that a search found in this cell.", "The band gap runs from the top of the valence bands at the zone-boundary point k = (0.5, −0.5, 0.5) in the minority spin to the bottom of the conduction bands at the zone-boundary point k = (0, 0.5, −0.5) in the other. The least direct gap within one spin lies at the zone-boundary point k = (0, 0.5, −0.5). Here k is in the reciprocal axes of the conventional cell.", "The crystal has moments on Cu, which has no U, and in our tests on such compounds the gap in r²SCAN+U was typically a third of HSE06's."]}, "run_times": {"relaxation_and_ground_state": ["The learned potential PET-OMat, first guess at the structure, which DFT may not use (11 atoms): 14 s on 4 vCPUs (AMD EPYC).", "r²SCAN+U single point, 16 runs: from 16 s (11 atoms, 48 k-points, spin-polarised, light settings) to 62 s (11 atoms, 96 k-points, spin-polarised) on 4 vCPUs (AMD EPYC), summing to 9.5 min.", "r²SCAN+U single point, 37 runs (spin-polarised): from 13 s (11 atoms, 150 k-points, light settings) to 54 s (11 atoms, 384 k-points) on 16 vCPUs (AMD EPYC), summing to 16 min.", "r²SCAN+U search for the lowest filling of the orbitals, 4 runs (spin-polarised, light settings): from 17 s to 4.9 min (both of those: 11 atoms, 18 k-points) on 4 vCPUs (AMD EPYC), summing to 8.3 min.", "r²SCAN+U relaxation, 14 runs: from 14 s (11 atoms, 168 k-points, 2 steps) to 69 s (11 atoms, 150 k-points, spin-polarised, 9 steps) on 16 vCPUs (AMD EPYC), summing to 9.3 min.", "r²SCAN+U single point with band energies, 2 runs (11 atoms, 336 k-points, spin-polarised): 26 s (bands at 15 k-points) and 56 s (bands at 486 k-points) on 16 vCPUs (AMD EPYC).", "Together these used 8.4 vCPU-hours."]}}